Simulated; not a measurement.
{"formula": "BaCl2·H2O", "space_group": "Pnma", "property": "phonon spectrum", "method": {"name": "harmonic phonons by finite displacements in r²SCAN", "program": "The DFT code for the forces and phonopy 4.13 for the interpolation, with our own scripts for the force constants and sums", "known_error": "In our tests of r²SCAN on insulators without moments, the highest optical frequency at Γ, without any longitudinal shift, was typically 1.3% from the measured one (91 crystals) and the entropy at 298 K 1.2% (62), with nine in ten within about 6 and 4%, but one soft polar mode was 30% too low."}, "notes": ["The force constants are from frozen waves at 8 distinct wavevectors, on a superlattice that is at least 9 Å across.", "The LO–TO splitting is from Born charges and ε∞ found by perturbation theory with r²SCAN.", "The optical frequencies at Γ are without the shift of the longitudinal modes.", "The sums over the modes are given whether or not the crystal survives to each temperature, and leave out anharmonicity and thermal expansion.", "An instability between the calculated wavevectors could be missed, as could a weak one to a uniform strain.", "The Debye temperature is that of a Debye spectrum with the same mean frequency, and can lie far from the usual one, which rests on the sound waves.", "The dispersion's lines are in the reciprocal axes of the conventional cell, and run from Γ up to the wave that doubles the primitive cell. A point with * is interpolated, which is least sure for the lowest branches, and can make a real mode imaginary. At ζ = 0 the longitudinal modes have their shift for that direction. On a superlattice under 10 Å across, a low mode with * can be off by half or more, as one was in our test of HfVGe. Here the interpolation may well make the lowest modes too soft.", "A negative frequency is an imaginary one.", "Wavevectors q are in the reciprocal axes of the conventional cell.", "The remaining notes are on the crystal's structure and ground state.", "The gap in r²SCAN is typically 20 to 30% too narrow, by our tests."], "caution": "Some of these results are doubtful; see the notes after them.", "values": {"has_imaginary_modes": null, "highest_frequency_cm-1": 3749, "optical_frequencies_at_gamma_cm-1": [33, 34, 42, 46, 54, 65, 70, 70, 91, 100, 104, 104, 106, 107, 109, 118, 119, 121, 122, 122, 128, 129, 131, 132, 133, 135, 139, 144, 152, 154, 160, 167, 172, 178, 180, 183, 184, 188, 188, 189, 190, 254, 256, 257, 258, 359, 359, 360, 364, 372, 376, 376, 405, 598, 599, 612, 612, 1620, 1628, 1629, 1632, 3560, 3564, 3566, 3576, 3737, 3738, 3743, 3745], "highest_longitudinal_frequency_at_gamma_cm-1": 3749, "frequencies_at_zone_boundary_cm-1": {"q = (0, 0, 1/2)": [15, 15, 31, 31, 40, 40, 54, 54, 64, 64, 81, 81, 104, 104, 110, 110, 111, 111, 118, 118, 120, 120, 126, 126, 127, 127, 132, 132, 139, 139, 148, 148, 156, 156, 164, 164, 184, 184, 187, 187, 189, 189, 207, 207, 254, 254, 258, 258, 359, 359, 369, 369, 377, 377, 400, 400, 598, 598, 612, 612, 1624, 1624, 1630, 1630, 3561, 3561, 3572, 3572, 3737, 3737, 3747, 3747], "q = (1/2, 0, 1/2)": [23, 23, 35, 35, 38, 38, 50, 50, 68, 68, 76, 76, 105, 105, 106, 106, 108, 108, 121, 121, 125, 125, 126, 126, 127, 127, 132, 132, 143, 143, 144, 144, 156, 156, 164, 164, 183, 183, 189, 189, 197, 197, 198, 198, 255, 255, 256, 256, 358, 358, 376, 376, 377, 377, 390, 390, 598, 598, 613, 613, 1627, 1627, 1629, 1629, 3562, 3562, 3574, 3574, 3738, 3738, 3746, 3746], "q = (1/2, 0, 0)": [24, 24, 27, 27, 42, 42, 47, 47, 61, 61, 79, 79, 101, 101, 102, 102, 106, 106, 120, 120, 123, 123, 130, 130, 130, 130, 135, 135, 145, 145, 156, 156, 162, 162, 172, 172, 182, 182, 183, 183, 189, 189, 191, 191, 255, 255, 258, 258, 359, 359, 360, 360, 376, 376, 390, 390, 598, 598, 612, 612, 1628, 1628, 1635, 1635, 3562, 3562, 3579, 3579, 3738, 3738, 3744, 3744], "q = (0, 1/2, 1/2)": [48, 48, 49, 49, 59, 59, 59, 59, 99, 99, 100, 100, 102, 102, 109, 109, 110, 110, 114, 114, 124, 124, 126, 126, 132, 132, 138, 138, 141, 141, 143, 143, 151, 151, 153, 153, 172, 172, 173, 173, 200, 200, 200, 200, 249, 249, 253, 253, 354, 354, 364, 364, 437, 437, 438, 438, 637, 637, 638, 638, 1623, 1623, 1623, 1623, 3561, 3561, 3564, 3564, 3736, 3736, 3737, 3737], "q = (0, 1/2, 0)": [49, 49, 50, 50, 54, 54, 59, 59, 97, 97, 98, 98, 99, 99, 111, 111, 112, 112, 113, 113, 124, 124, 128, 128, 131, 131, 133, 133, 139, 139, 144, 144, 151, 151, 160, 160, 169, 169, 175, 175, 199, 199, 202, 202, 249, 249, 253, 253, 355, 355, 363, 363, 433, 433, 439, 439, 638, 638, 639, 639, 1622, 1622, 1623, 1623, 3561, 3561, 3564, 3564, 3737, 3737, 3737, 3737], "q = (1/2, 1/2, 0)": [49, 49, 49, 49, 57, 57, 57, 57, 95, 95, 95, 95, 107, 107, 107, 107, 118, 118, 118, 118, 122, 122, 122, 122, 133, 133, 133, 133, 143, 143, 143, 143, 152, 152, 152, 152, 172, 172, 172, 172, 201, 201, 201, 201, 251, 251, 251, 251, 359, 359, 359, 359, 436, 436, 436, 436, 638, 638, 638, 638, 1623, 1623, 1623, 1623, 3562, 3562, 3562, 3562, 3737, 3737, 3737, 3737], "q = (1/2, 1/2, 1/2)": [50, 50, 50, 50, 58, 58, 58, 58, 97, 97, 97, 97, 109, 109, 109, 109, 116, 116, 116, 116, 125, 125, 125, 125, 128, 128, 128, 128, 147, 147, 147, 147, 151, 151, 151, 151, 172, 172, 172, 172, 200, 200, 200, 200, 251, 251, 251, 251, 360, 360, 360, 360, 437, 437, 437, 437, 637, 637, 637, 637, 1623, 1623, 1623, 1623, 3562, 3562, 3562, 3562, 3737, 3737, 3737, 3737]}, "dispersion_cm-1": {"(ζ, 0, 0)": {"ζ = 0": [0, 0, 0, 33, 34, 42, 46, 54, 70, 70, 70, 91, 100, 104, 104, 106, 107, 109, 118, 119, 121, 122, 128, 129, 131, 132, 133, 135, 139, 142, 152, 154, 159, 167, 172, 178, 180, 180, 183, 184, 188, 188, 189, 197, 254, 256, 257, 259, 359, 359, 359, 364, 373, 376, 376, 405, 599, 599, 612, 612, 1628, 1629, 1632, 1636, 3560, 3564, 3576, 3583, 3737, 3738, 3743, 3745], "ζ = 1/4*": [13, 15, 26, 33, 34, 40, 44, 50, 59, 73, 78, 83, 100, 103, 104, 105, 105, 106, 119, 121, 121, 122, 129, 130, 131, 131, 134, 134, 143, 144, 153, 153, 159, 167, 170, 177, 180, 181, 183, 184, 188, 188, 189, 195, 254, 256, 257, 259, 359, 359, 359, 363, 376, 376, 379, 401, 598, 599, 612, 612, 1628, 1629, 1633, 1636, 3560, 3563, 3577, 3582, 3737, 3738, 3744, 3745], "ζ = 1/2": [24, 24, 27, 27, 42, 42, 47, 47, 61, 61, 79, 79, 101, 101, 102, 102, 106, 106, 120, 120, 123, 123, 130, 130, 130, 130, 135, 135, 145, 145, 156, 156, 162, 162, 172, 172, 182, 182, 183, 183, 189, 189, 191, 191, 255, 255, 258, 258, 359, 359, 360, 360, 376, 376, 390, 390, 598, 598, 612, 612, 1628, 1628, 1635, 1635, 3562, 3562, 3579, 3579, 3738, 3738, 3744, 3744]}, "(0, ζ, 0)": {"ζ = 0": [0, 0, 0, 33, 34, 42, 46, 54, 65, 70, 70, 91, 100, 104, 106, 107, 109, 117, 118, 119, 121, 122, 128, 129, 131, 132, 133, 135, 139, 144, 152, 154, 160, 167, 171, 172, 178, 180, 184, 188, 188, 189, 190, 194, 254, 256, 257, 258, 359, 359, 364, 372, 376, 376, 405, 407, 599, 612, 612, 641, 1620, 1628, 1629, 1632, 3560, 3564, 3566, 3576, 3737, 3738, 3743, 3745], "ζ = 1/4*": [-4, 19, 34, 50, 61, 63, 63, 71, 75, 78, 81, 84, 104, 104, 108, 110, 110, 114, 117, 120, 121, 122, 126, 128, 129, 129, 133, 135, 140, 143, 144, 154, 154, 157, 166, 170, 172, 174, 175, 180, 194, 196, 198, 199, 250, 254, 254, 255, 356, 358, 363, 378, 404, 411, 414, 423, 620, 623, 627, 642, 1620, 1625, 1626, 1628, 3560, 3562, 3564, 3570, 3736, 3737, 3741, 3741], "ζ = 1/2": [49, 49, 50, 50, 54, 54, 59, 59, 97, 97, 98, 98, 99, 99, 111, 111, 112, 112, 113, 113, 124, 124, 128, 128, 131, 131, 133, 133, 139, 139, 144, 144, 151, 151, 160, 160, 169, 169, 175, 175, 199, 199, 202, 202, 249, 249, 253, 253, 355, 355, 363, 363, 433, 433, 439, 439, 638, 638, 639, 639, 1622, 1622, 1623, 1623, 3561, 3561, 3564, 3564, 3737, 3737, 3737, 3737]}, "(0, 0, ζ)": {"ζ = 0": [0, 0, 0, 33, 34, 42, 46, 55, 65, 70, 70, 91, 100, 104, 104, 106, 109, 111, 118, 119, 121, 121, 122, 128, 129, 131, 133, 135, 139, 144, 152, 152, 154, 160, 172, 173, 178, 180, 183, 184, 188, 189, 190, 215, 254, 256, 258, 258, 359, 359, 359, 372, 376, 376, 396, 405, 599, 599, 612, 612, 1620, 1628, 1629, 1632, 3560, 3564, 3566, 3578, 3737, 3738, 3745, 3749], "ζ = 1/4*": [-1, 16, 29, 32, 40, 42, 43, 50, 62, 72, 74, 87, 101, 104, 107, 108, 108, 115, 115, 118, 121, 121, 125, 127, 127, 130, 132, 134, 140, 140, 148, 152, 154, 159, 166, 168, 182, 183, 184, 185, 188, 189, 197, 213, 254, 256, 258, 258, 359, 359, 363, 372, 377, 377, 397, 403, 598, 599, 612, 612, 1621, 1628, 1629, 1631, 3560, 3562, 3568, 3576, 3737, 3738, 3746, 3748], "ζ = 1/2": [15, 15, 31, 31, 40, 40, 54, 54, 64, 64, 81, 81, 104, 104, 110, 110, 111, 111, 118, 118, 120, 120, 126, 126, 127, 127, 132, 132, 139, 139, 148, 148, 156, 156, 164, 164, 184, 184, 187, 187, 189, 189, 207, 207, 254, 254, 258, 258, 359, 359, 369, 369, 377, 377, 400, 400, 598, 598, 612, 612, 1624, 1624, 1630, 1630, 3561, 3561, 3572, 3572, 3737, 3737, 3747, 3747]}}, "density_of_states": {"bin_width_cm-1": 200, "percent_of_modes": [59, 15, 4, 5, 0, 0, 0, 0, 6, 0, 0, 0, 0, 0, 0, 0, 0, 6, 6]}, "mean_frequency_cm-1": 662, "mean_frequency_by_element_cm-1": {"Ba": 83, "O": 377, "H": 1623, "Cl": 132}, "debye_temperature_of_the_mean_frequency_K": 1269, "widest_gap_cm-1": 1924, "branch_groups": [{"branches": 44, "range_cm-1": [0, 215], "kinetic_energy_percent": {"Cl": 53, "Ba": 27, "O": 16}}, {"branches": 4, "range_cm-1": [249, 259], "kinetic_energy_percent": {"O": 73, "Cl": 13}}, {"branches": 8, "range_cm-1": [354, 439], "kinetic_energy_percent": {"H": 86, "O": 12}}, {"branches": 4, "range_cm-1": [598, 642], "kinetic_energy_percent": {"H": 92}}, {"branches": 4, "range_cm-1": [1620, 1636], "kinetic_energy_percent": {"H": 93}}, {"branches": 4, "range_cm-1": [3560, 3583], "kinetic_energy_percent": {"H": 95}}, {"branches": 4, "range_cm-1": [3736, 3749], "kinetic_energy_percent": {"H": 94}}], "zero_point_energy_meV_per_atom": 123.1, "vibrational_free_energy_meV_per_atom": {"50 K": 122, "100 K": 119, "200 K": 102, "298 K": 77, "600 K": -36, "1000 K": -234}, "vibrational_entropy_J_per_K_mol_atoms": {"50 K": 4.0, "100 K": 10.7, "200 K": 21.0, "298 K": 28.2, "600 K": 42.1, "1000 K": 52.9}, "isochoric_heat_capacity_J_per_K_mol_atoms": {"50 K": 6.7, "100 K": 12.6, "200 K": 17.1, "298 K": 18.8, "600 K": 20.7, "1000 K": 21.9}, "isochoric_specific_heat_at_298_K_J_per_g_K": 0.498, "mean_on_site_force_constant_N_per_m": {"Ba": 78, "O": 575, "H": 280, "Cl": 41}, "rms_displacement_along_one_axis_at_298_K_Å": null, "rms_displacement_along_one_axis_at_0_K_Å": null, "rms_displacement_by_axis_at_298_K_Å": null}, "measured": ["Measured: heat capacity 28.2 cal/(mol K) for BaCl2(H2O)1 (273 to 307 K, mean over range).", "Measured: heat capacity 28.2 cal/(mol K) for BaCl2(H2O)1 (273 to 307 K).", "Measured: standard entropy 40 cal/(mol K) for BaCl2(H2O)1 (298 K).", "Measured: standard entropy 167 J/(mol K) for BaCl2(H2O) (298 K)."], "structure": {"cell": {"a": 11, "b": 4.515, "c": 9.124}, "sites": [["Ba", "4c", 0.1916, 0.25, 0.1013], ["O", "4c", 0.1535, 0.25, 0.5912], ["H", "4c", 0.0824, 0.25, 0.6551], ["H", "4c", 0.1185, 0.25, 0.494], ["Cl", "4c", 0.3783, 0.25, 0.8297], ["Cl", "4c", 0.3967, 0.25, 0.377]], "relaxed_in": "r²SCAN", "starting_structure": "a calculated one from the Materials Project"}, "ground_state": {"method": "r²SCAN", "program": "dft", "energy_above_hull_meV_per_atom": 1, "magnetic_order": "none"}, "notes_on_the_results": {"notes": ["No mode is imaginary at the wavevectors that were calculated. Between them the interpolation dips to 17i cm⁻¹ in a few modes, which is probably its own error. Calculated directly at q = (0, 1/6, 0), where it gave 17i, the lowest mode is 13 cm⁻¹.", "The zone's boundary is listed only where a wave doubles the cell. The softest mode there has 61% of its kinetic energy on Ba and 31% on Cl, and moves the atoms mostly along b. H moves furthest.", "The displacements are unsettled and may be far off, and the sums at 50 to 200 K are less sure than the rest, since they rest on the longest waves, which the interpolation makes too soft.", "A mode at Γ or on the zone's boundary is too soft, beside the calculation's noise, to be sure of its frequency or that it's real."]}, "run_times": {"this_property": ["r²SCAN single point, 2 runs (24 atoms): 23 s (36 k-points) and 26 s (32 k-points) on 4 vCPUs (AMD EPYC).", "r²SCAN single point, 108 runs: from 8 s (24 atoms, 32 k-points) to 54 s (144 atoms, 6 k-points) on 16 vCPUs, summing to 33 min.", "r²SCAN DFPT permittivity and Born charges with their ground state (24 atoms, 24 k-points, further k-points of its own for the field's response): 16 s on 16 vCPUs (AMD EPYC).", "phonopy, phonon spectrum and thermal properties from given force constants (24 atoms): 4 s on 4 vCPUs (AMD EPYC).", "phonopy, phonon density of states from given force constants (24 atoms): 2 s on 4 vCPUs (AMD EPYC).", "phonopy, phonon dispersion from given force constants (24 atoms): 1 s on 4 vCPUs (AMD EPYC).", "Together these used 9.0 vCPU-hours."]}}